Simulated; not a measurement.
{"formula": "ZnGeO3", "space_group": "R-3", "property": "phonon-limited carrier mobility", "of": {"carriers": "holes"}, "method": {"name": "Iterated Boltzmann equation with all phonons and electron–phonon matrix elements in PBEsol at the structure given, dipoles and quadrupoles included, on bands that our own script fitted to HSE06's, without spin–orbit coupling", "program": "ABINIT 10.8.3, and our DFT code for HSE06's bands"}, "notes": ["The conductivity mass is the harmonic mean over three axes.", "Values without an axis are means over directions.", "The remaining notes are on the crystal's structure and ground state.", "The gap in r²SCAN is typically 20 to 30% too narrow, by our tests."], "caution": "Some of these results are doubtful; see the notes after them.", "values": {"drift_mobility_300K_cm2_per_V_s": 3.6, "drift_mobility_by_axis_300K_cm2_per_V_s": {"a": 2.7, "c": 5.5}, "weighted_mobility_300K_cm2_per_V_s": 130, "diffusion_coefficient_300K_cm2_per_s": 0.093, "momentum_relaxation_time_300K_fs": 6.1, "acoustic_branches_share_of_resistance_to_nearest_5_percent": null, "conductivity_mass_300K_in_electron_masses": 3.0, "conductivity_mass_by_axis_300K_in_electron_masses": {"a": 4.5, "c": 1.8}, "density_of_states_mass_of_all_valleys_300K_in_electron_masses": 11, "effective_density_of_states_300K_1e19_per_cm3": 88, "modelled_seebeck_coefficient_at_1e18_per_cm3_300K_microvolt_per_K": 730, "modelled_highest_power_factor_300K_microwatt_per_cm_K2": 11, "electronic_permittivity": 3.9, "static_permittivity": 15.1, "highest_phonon_energy_meV": 88}, "structure": {"cell": {"a": 4.966, "c": 13.853}, "sites": [["Zn", "6c", 0, 0, 0.1326], ["Ge", "6c", 0, 0, 0.3437], ["O", "18f", 0.015, 0.3766, 0.9237]], "relaxed_in": "r²SCAN", "starting_structure": "a calculated one from the Materials Project"}, "ground_state": {"method": "r²SCAN", "program": "our DFT code", "energy_above_hull_meV_per_atom": 16, "magnetic_order": "none"}, "notes_on_the_results": {"notes": ["The mobility isn't shown to be converged with the carriers' mesh of wavevectors.", "At their thermal speed the carriers would travel less than 0.5 nm between collisions, so transport in bands, which the calculation assumes, doesn't hold.", "The holes lie in six valleys near k = (0.29, −0.11, 0.29) in the cell's reciprocal vectors. The valleys' places and number are PBEsol's.", "The acoustic phonons (the three lowest branches) cause about 5% of the resistance, as found by a run with them alone.", "The permittivities are PBEsol's, with its gap widened by 1.92 eV, as much as HSE06 widens it between PBEsol's edges. 1/ε∞ − 1/ε₀, together with the polar phonons' energy, sets how strongly those of long wavelength scatter. At shorter wavelengths the scattering keeps more of PBEsol's own screening.", "The Seebeck coefficient and the power factor are from a model with these carriers alone, in which the conductivity is a power of the energy, fitted to the Boltzmann equation's solution. The power factor is the highest within the doping that the model covers, at about 7 × 10²⁰ per cm³. The model leaves out scattering by dopants, screening by their carriers, and phonon drag. In our tests on 19 samples of seven crystals, within the doping that it covers, it gave 0.3 to 1.4 times the measured Seebeck coefficients, and typically 0.8 times. It gave 1.2 to 6 times four measured power factors. Whether a crystal with so wide a gap can be doped that far isn't calculated. With a third as many wavevectors the power factor is 13% higher.", "With PBEsol's own bands (conductivity mass 3.1 mₑ) and electronic permittivity (4.5), the mobility would be about the same. With a third as many wavevectors for the carriers, the mobility is 29% higher, so the value isn't converged. That is for the mean. The coarser mesh gives 3.5 in the basal plane and 7.1 along c, so the mobility isn't converged in any direction. That coarser mesh, or one like it, gave the acoustic phonons' share and the values on PBEsol's own bands, which may be far off, so the share isn't among the values.", "The holes are so heavy that they may be trapped as polarons and hop. Their mobility would then be far lower than this.", "The remaining notes are on the crystal's structure and ground state.", "Learned potentials relaxed some other structures of this formula and put them higher, and DFT didn't calculate them, so one may still be lower."], "on_the_method": {"known_error": "It leaves out defects, dopants, polarons and two-phonon scattering, and our tests, in which ten mobilities came out 0.7 to 3.2 times those measured, had no carriers as slow as these."}}, "run_times": {"this_property": ["ABINIT, PBEsol search for band valleys with its ground state (10 atoms): 13 min on 32 vCPUs (AMD EPYC).", "ABINIT, PBEsol DFPT electron–phonon coupling with its ground state and iterative Boltzmann mobilities (10 atoms, 4×4×4 q-mesh, k-meshes up to 12×12×12 near the band edge): 6.1 h on 60 vCPUs (Intel Xeon)."]}}